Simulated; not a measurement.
{"formula": "VPdB", "space_group": "Cmcm", "property": "electric field gradients and quadrupole couplings", "method": {"name": "r²SCAN", "program": "our DFT code", "known_error": "In our tests on 74 crystals, 83 quadrupole couplings of various elements lay typically 10% from the measured ones, and within 25% four times in five, though small ones can be far off."}, "notes": ["The gradients are for atoms at rest. Vzz is the tensor's principal value of largest size. A coupling is the size of eQVzz/h, for the isotope's tabulated quadrupole moment Q (Stone, IAEA, INDC(NDS)-0833, 2021).", "The gradient at Pd is what is left of large parts that cancel. In our repeats of gradients over 0.3 × 10²¹ V/m² that passed our other checks, our DFT code's and VASP's sizes differed by over a quarter at 3 of 36 sites of Pd and 12 of 55 of Pt."], "caution": "Some of these results are doubtful; see the notes after them.", "values": {"sites": {"V": {"Vzz_1e21_V_per_m2": 2.2, "asymmetry": 0.26, "isotope": "51V", "quadrupole_coupling_size_MHz": 2.76, "highest_NQR_line_MHz": 0.588}, "Pd": {"Vzz_1e21_V_per_m2": -3.81, "asymmetry": 0.06, "isotope": "105Pd", "quadrupole_coupling_size_MHz": 60.8, "highest_NQR_line_MHz": 18.2}, "B": {"Vzz_1e21_V_per_m2": 0.16, "asymmetry": 0.68, "Vzz_axis": "along b", "isotope": "11B", "quadrupole_coupling_size_MHz": 0.152, "highest_NQR_line_MHz": 0.082}}}, "structure": {"cell": {"a": 3.069, "b": 14.609, "c": 2.956}, "sites": [["V", "4c", 0, 0.0796, 0.25], ["Pd", "4c", 0, 0.3116, 0.25], ["B", "4c", 0, 0.4693, 0.25]], "relaxed_in": "r²SCAN", "starting_structure": "a calculated one from the Alexandria database"}, "ground_state": {"method": "r²SCAN", "program": "our DFT code", "energy_above_hull_meV_per_atom": 74, "magnetic_order": "none"}, "notes_on_the_results": {"notes": ["By Löwdin's projections, B's p orbital along the axis of Vzz holds 0.96 electrons, and the two across it 0.90 each on average. These counts move charge from anions to cations, so they compare only between sites with like neighbours, and to about 0.03 electron. In our tests an imbalance of under 0.2 electron followed the gradient poorly.", "At V and Pd, a coarser mesh of k-points may change the gradient by up to a quarter, or by 0.04 × 10²¹ V/m² where it is small."]}, "run_times": {"this_property": ["Our DFT code, r²SCAN single point with electric field gradients (6 atoms, 6,080 k-points): 10 s on 16 vCPUs (AMD EPYC).", "Our DFT code, r²SCAN single point with electric field gradients (6 atoms, 2,700 k-points): 18 s on 4 vCPUs (AMD EPYC).", "Our DFT code, r²SCAN single point (6 atoms, 1,280 k-points): 14 s on 4 vCPUs (AMD EPYC).", "Together these used 4.8 vCPU-minutes."]}}